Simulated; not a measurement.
{"formula": "TlSmS2", "space_group": "R-3m", "property": "effective masses", "method": {"name": "r²SCAN+rVV10 without spin–orbit coupling or phonons, as the bare bands' conductivity masses, averaged over each edge's carriers at 300 K", "program": "Our DFT code and BoltzTraP2 26.3.1", "known_error": "We have no test with 4f electrons in the core, and in our tests against HSE06 with spin–orbit coupling, r²SCAN's mean masses were 8% off for the electrons of 12 semiconductors and 13% off for the holes of nine, which were mostly too light."}, "notes": ["A carrier's mass is the harmonic mean over directions.", "The distance to the next band is the least at one k-point, among the states within 0.1 eV of the edge.", "Real 4f levels, which are left out, can lie within the gap, and then take the place of a band edge.", "Coordinates of k are in the reciprocal axes of the conventional cell.", "The remaining notes are on the crystal's structure and ground state.", "Sm is calculated as trivalent, with its 4f electrons held in the core, so their moment and levels are left out. Its PAW file is pslibrary's, regenerated with an added f projector that was set by agreement with VASP.", "The gap in r²SCAN+rVV10 is typically 20 to 30% too narrow, by our tests.", "The ground state's values with spin–orbit coupling are our DFT code's without it, plus the changes that VASP finds in r²SCAN, since our DFT code can't add it with our PAW files that hold 4f electrons in the core."], "structure": {"cell": {"a": 4.081, "c": 22.326}, "sites": [["Tl", "3a", 0, 0, 0], ["Sm", "3b", 0, 0, 0.5], ["S", "6c", 0, 0, 0.2349]], "relaxed_in": "r²SCAN+rVV10", "starting_structure": "a calculated one from the Materials Project"}, "values": {"electron_mass_mₑ": 0.86, "electron_masses_by_direction_mₑ": {"in the ab plane": 0.59, "along c": 9.0}, "electron_density_of_states_mass_mₑ": 3.3, "effective_density_of_conduction_states_at_300_K_per_cm3": 1.5e+20, "conduction_bottom_at": "zone-boundary point k = (0, 0.5, 1)", "distance_to_the_next_conduction_band_eV": 0.16, "hole_mass_mₑ": 0.36, "hole_masses_by_direction_mₑ": {"in the ab plane": 0.53, "along c": 0.22}, "hole_density_of_states_mass_mₑ": 0.38, "effective_density_of_valence_states_at_300_K_per_cm3": 5.8e+18, "valence_top_at": "zone-boundary point k = (0, 0, 1.5)", "distance_to_the_next_valence_band_eV": 1.07}, "ground_state": {"method": "r²SCAN+rVV10", "program": "our DFT code", "energy_above_hull_meV_per_atom": 0, "magnetic_order_without_4f_moments": "none"}, "run_times": {"this_property": ["Our DFT code, r²SCAN+rVV10 single point with band energies, 6 runs (4 atoms, 100 k-points): from 6 s (bands at 67 k-points) to 10 s (bands at 320 k-points) on 4 vCPUs (AMD EPYC), summing to 51 s.", "BoltzTraP2, band interpolation and Boltzmann transport (4 atoms, 3 bands, 593 irreducible k-points): 36 s on 4 vCPUs (AMD EPYC).", "Together these used 5.8 vCPU-minutes."]}}